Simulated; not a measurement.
{"formula": "La2ScHfAs4", "space_group": "P2/m", "property": "orbital make-up of the electronic states", "method": {"name": "r²SCAN, with Löwdin's projections of the states", "program": "our DFT code", "known_error": "In our tests on 61 crystals, our DFT code and VASP agreed within 0.05 eV on a centre and 1 point on a share nine times in ten, but another choice of orbitals often changes a share by 10 to 60% of itself, and typically moves a centre by 0.1 eV, or by 0.3 for an early metal's d and 0.7 for a metal's p."}, "notes": ["Our DFT code projects the states on free atoms' orbitals, made orthogonal by Löwdin's method, and our own script averages over energy, so counts and shares are approximate.", "A shell's centre is the mean energy of the middle 80% of its filled states, over all its element's atoms, and its marks are the means around their 10% and 90% points. Its count includes its share of the bonds, so a formally empty shell has one too.", "Energies are from the Fermi level, and states are counted down to −12 eV, or −17 for La 5d, Sc 3d, Hf 5d, As 4s and As 4p. A shell may have gaps between its marks, so its centre is a mean and needn't be a level. Weight in a distant band can pull a mark far out, and the centre too.", "Densities of states are of both spins, and are converged to about 5%, except beside narrow peaks and in dips. Those at the Fermi level are averaged over about 0.1 eV, so beside a steep edge they take in its tail.", "The rest of the states lies in shells that aren't named, such as most elements' outer s, or in no orbital, as between the atoms. Most metals' empty p shells aren't projected on, so their neighbours' counts and shares take in part of that weight.", "The d shells of La and Sc are wide enough to take in part of the neighbours' states, so their weight in the filled states and at the Fermi level can be too high.", "The f shell of La is empty in the free atom, so its count is mixed in from other states, and its weight in the filled states and at the Fermi level depends much on the projection.", "These states are calculated without spin–orbit coupling, which would split Hf 5d."], "values": {"filled_shells": {"La 5d": {"electrons_per_atom": 2.1, "centre_eV": null, "lower_mark_eV": null, "upper_mark_eV": -1.0}, "La 4f": {"electrons_per_atom": 0.2, "centre_eV": -2.07, "lower_mark_eV": -5.4, "upper_mark_eV": -0.5}, "Sc 3d": {"electrons_per_atom": 1.7, "centre_eV": -2.57, "lower_mark_eV": null, "upper_mark_eV": -1.2}, "Hf 5d": {"electrons_per_atom": 2.8, "centre_eV": null, "lower_mark_eV": null, "upper_mark_eV": -1.2}, "As 4s": {"electrons_per_atom": 1.5, "centre_eV": -10.86, "lower_mark_eV": -11.5, "upper_mark_eV": -9.9}, "As 4p": {"electrons_per_atom": 3.8, "centre_eV": -2.89, "lower_mark_eV": -4.4, "upper_mark_eV": -1.7}}, "states_at_the_fermi_level_per_eV_per_atom": 0.24, "mean_states_per_eV_per_atom_in_ranges_from_the_fermi_level": {"−1.5 to 0 eV": 0.17, "−0.3 to 0 eV": 0.2, "0 to 0.3 eV": 0.34, "0 to 1.5 eV": 0.51}, "shares_at_the_fermi_level_percent": {"La 5d": 34, "Hf 5d": 25, "As 4p": 15, "Sc 3d": 15, "La 4f": 7, "the rest": 4}, "states_at_the_fermi_level_per_eV_per_atom_of_its_element": {"La 5d": 0.32, "La 4f": 0.066, "Sc 3d": 0.28, "Hf 5d": 0.47, "As 4s": 0.002, "As 4p": 0.072}}, "structure": {"cell": {"a": 7.074, "b": 4.085, "c": 7.141, "beta": 109.22}, "sites": [["La", "1a", 0, 0, 0], ["La", "1e", 0.5, 0.5, 0], ["Sc", "1f", 0, 0.5, 0.5], ["Hf", "1g", 0.5, 0, 0.5], ["As", "2m", 0.2425, 0, 0.7185], ["As", "2n", 0.2632, 0.5, 0.2824]], "relaxed_in": "r²SCAN", "starting_structure": "a calculated one from the Alexandria database"}, "ground_state": {"method": "r²SCAN", "program": "our DFT code", "energy_above_hull_meV_per_atom": 27, "magnetic_order": "none"}, "notes_on_the_results": {"notes": ["Part of La 5d lies far down, among the s bands, which pull its lower mark down to −9.3 eV, and can pull its centre too, which comes out at −3.18 eV, so neither is given as a value.", "Part of Hf 5d lies far down, among the s bands, which pull its lower mark down to −8.5 eV, and can pull its centre too, which comes out at −3.23 eV, so neither is given as a value.", "Part of Sc 3d lies far down, among the s bands, which pull its lower mark down to −7.1 eV, so that isn't given as a value.", "Within 1.5 eV of the Fermi level the density of states, per eV and atom and averaged over about 0.1 eV, is highest (0.95) at the upper end of that range. Within 1.5 eV of the Fermi level it is lowest (0.093) at −0.85 eV."]}, "run_times": {"this_property": ["Our DFT code, r²SCAN single point with density of states (8 atoms, 324 k-points, 1,600-point k-mesh for the density of states): 40 s on 16 vCPUs (AMD EPYC)."]}}